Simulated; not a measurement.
{"material": "amorphous Ba₀.₆Ta₀.₄O₁.₆ on monolayer MoSe₂", "family": "amorphous insulators on monolayer channels", "design": {"channel": "MoSe2", "host": "Ba", "guest": "Ta", "share": 0.4, "nitrogen": 0}, "what": "one cell of amorphous Ba₀.₆Ta₀.₄O₁.₆", "formula": "Ba21Ta14O56", "method": "Quenched from the melt with the learned potential PET-MAD, which also gave the vibrations, and relaxed with its cell in r²SCAN (our DFT code). The gap with vibrations is from one snapshot, so its difference from the gap at rest is noisy. A gap is at Γ. It passes over one filled level for every 20 anions, and up to as many empty ones that are spread over fewer than ten atoms. The optical permittivity is from r²SCAN in VASP.", "check_against_measurements": {"summary": "This method failed its check, against 20 barriers for holes by photoemission on MoS₂ and WS₂ of one or more layers. A change of insulator was 1.31 eV off (root mean square), where 0.5 was allowed and predicting no change gives 1.28. The values were 1.0 eV off, and the worst, one each of TiO₂ and ZnO, 2.5 eV. Three changes of channel on silica were 0.95 eV off, against 0.57. Six conduction edges by internal photoemission were from 0.4 eV too low to 1.4 eV too high. These figures are from before hydrogen was tethered to the anions in the melt. The channel's gap, which the barrier for electrons subtracts, is unchecked, as are the density, the permittivity and the bonds.", "properties": {}}, "caveats": ["By our own rule, a cell is partly crystallised if its cations' strongest Bragg peak is over half a perfect crystal's. Glassy ones have 0.15 to 0.4 of it, and some lie between.", "The hybrid's gaps of these glasses can miss those of real films by about 2 eV either way. Silica's is 9.9 eV against a measured 8.9 (Afanas'ev and Stesmans, 2000)."], "quench_ps": 13.8, "partly_crystallised": false, "density_g_cm3": 6.137, "optical_permittivity_zz": 3.313, "gap_ev": {"r2scan": 4.249, "hse06": 5.207, "dielectric_dependent_pbe0": 6.404, "dielectric_dependent_pbe0_with_vibrations": 6.046}, "cations": {"Ba": {"anions_around": 6.619, "median_bond_angstrom": 2.762}, "Ta": {"anions_around": 4.857, "median_bond_angstrom": 1.887}}, "largest_force_left_ev_angstrom": 0.048, "structure_from_learned_potential": {"lattice_angstrom": [[12.207, 0.0, 0.0], [0.0, 12.207, 0.0], [0.0, 0.0, 12.207]], "sites_fractional": [["O", 0.0281, 0.9646, 0.5682], ["O", 0.6775, 0.4717, 0.7323], ["O", 0.912, 0.6326, 0.173], ["Ba", 0.6207, 0.2072, 0.0611], ["O", 0.3711, 0.8827, 0.7624], ["Ba", 0.8513, 0.9247, 0.4414], ["Ba", 0.3483, 0.1941, 0.3679], ["Ba", 0.0495, 0.1982, 0.1646], ["O", 0.6379, 0.9446, 0.4636], ["O", 0.4732, 0.4969, 0.5845], ["O", 0.9319, 0.3695, 0.4689], ["O", 0.2798, 0.078, 0.9402], ["O", 0.0592, 0.2533, 0.9511], ["Ba", 0.4729, 0.4857, 0.8326], ["Ba", 0.0673, 0.7464, 0.3258], ["O", 0.573, 0.0829, 0.6423], ["O", 0.9749, 0.4036, 0.7649], ["O", 0.7039, 0.021, 0.0608], ["O", 0.1568, 0.1846, 0.7027], ["Ba", 0.2817, 0.5882, 0.537], ["Ba", 0.7734, 0.5112, 0.0323], ["O", 0.9933, 0.5201, 0.9974], ["O", 0.8608, 0.6367, 0.7922], ["Ta", 0.9406, 0.2957, 0.8655], ["O", 0.9533, 0.0255, 0.0209], ["O", 0.2567, 0.1098, 0.173], ["O", 0.1464, 0.3912, 0.5555], ["Ta", 0.6287, 0.0921, 0.4986], ["O", 0.7945, 0.7427, 0.3521], ["O", 0.1074, 0.5471, 0.3994], ["Ba", 0.0799, 0.0436, 0.8502], ["O", 0.9913, 0.4167, 0.2476], ["O", 0.2089, 0.7249, 0.9145], ["O", 0.6895, 0.5079, 0.4475], ["O", 0.8981, 0.8891, 0.2355], ["Ta", 0.0596, 0.4003, 0.3939], ["Ta", 0.6212, 0.4755, 0.5825], ["O", 0.1694, 0.4171, 0.1073], ["O", 0.1322, 0.27, 0.3627], ["O", 0.6461, 0.6057, 0.9054], ["Ta", 0.4851, 0.4441, 0.1749], ["Ta", 0.8439, 0.995, 0.1186], ["O", 0.9076, 0.1773, 0.7761], ["O", 0.817, 0.8301, 0.0612], ["Ta", 0.28, 0.9965, 0.071], ["Ba", 0.0065, 0.7776, 0.9699], ["Ta", 0.7124, 0.6509, 0.7748], ["O", 0.269, 0.8326, 0.2951], ["O", 0.3598, 0.002, 0.4625], ["Ta", 0.3342, 0.7497, 0.8322], ["Ba", 0.738, 0.3209, 0.3663], ["Ta", 0.0584, 0.513, 0.1337], ["O", 0.1865, 0.8159, 0.5141], ["Ba", 0.3976, 0.102, 0.7588], ["Ba", 0.5945, 0.6775, 0.3735], ["Ba", 0.2998, 0.289, 0.0041], ["O", 0.9344, 0.7642, 0.5511], ["O", 0.5659, 0.1739, 0.3879], ["Ba", 0.6098, 0.8295, 0.9946], ["O", 0.3366, 0.6315, 0.7382], ["Ba", 0.1255, 0.5442, 0.822], ["Ta", 0.2297, 0.3088, 0.658], ["O", 0.6436, 0.3238, 0.5653], ["Ta", 0.0561, 0.8176, 0.624], ["Ba", 0.5499, 0.8477, 0.6348], ["Ba", 0.92, 0.5581, 0.5963], ["Ba", 0.3317, 0.7031, 0.1217], ["O", 0.272, 0.3837, 0.7853], ["O", 0.4217, 0.3089, 0.1974], ["O", 0.0406, 0.8525, 0.7716], ["Ba", 0.6816, 0.2452, 0.7541], ["O", 0.4404, 0.7123, 0.9302], ["Ta", 0.3118, 0.8632, 0.4367], ["O", 0.8567, 0.1167, 0.2123], ["O", 0.4053, 0.9109, 0.0815], ["O", 0.1046, 0.6636, 0.6496], ["O", 0.8088, 0.3176, 0.9428], ["Ba", 0.9818, 0.1722, 0.5733], ["O", 0.4458, 0.5589, 0.2667], ["O", 0.7765, 0.13, 0.502], ["O", 0.3502, 0.253, 0.5921], ["O", 0.4284, 0.479, 0.0395], ["O", 0.672, 0.6952, 0.1664], ["O", 0.6589, 0.6475, 0.6223], ["O", 0.6359, 0.4092, 0.1692], ["Ta", 0.8123, 0.7447, 0.2005], ["O", 0.5149, 0.239, 0.8873], ["O", 0.1322, 0.6444, 0.1547], ["O", 0.4187, 0.7631, 0.4774], ["O", 0.6761, 0.7983, 0.7921], ["O", 0.1601, 0.9075, 0.0606]]}, "structure_after_r2scan": {"lattice_angstrom": [[12.635, 0.366, -0.647], [0.366, 11.792, 0.254], [-0.647, 0.254, 11.515]], "sites_fractional": [["O", 0.0295, 0.9372, 0.4834], ["O", 0.6851, 0.4404, 0.7474], ["O", 0.9091, 0.6154, 0.2242], ["Ba", 0.5505, 0.1521, 0.1025], ["O", 0.423, 0.8926, 0.8103], ["Ba", 0.8322, 0.8846, 0.5136], ["Ba", 0.3408, 0.1922, 0.3863], ["Ba", 0.0227, 0.1897, 0.1439], ["O", 0.6341, 0.9409, 0.4876], ["O", 0.4808, 0.4685, 0.5709], ["O", 0.9263, 0.3605, 0.4238], ["O", 0.3027, 0.0855, 0.9604], ["O", 0.0825, 0.2216, 0.9423], ["Ba", 0.467, 0.4826, 0.8311], ["Ba", 0.0809, 0.8798, 0.2604], ["O", 0.5827, 0.072, 0.6704], ["O", 0.0148, 0.3861, 0.728], ["O", 0.6991, 0.0272, 0.0199], ["O", 0.1441, 0.1871, 0.7038], ["Ba", 0.2943, 0.5756, 0.494], ["Ba", 0.7885, 0.476, 0.067], ["O", 0.959, 0.5863, 0.0058], ["O", 0.8648, 0.6067, 0.7603], ["Ta", 0.9702, 0.2768, 0.835], ["O", 0.9474, 0.9923, 0.0559], ["O", 0.2462, 0.1438, 0.1749], ["O", 0.1168, 0.4221, 0.5283], ["Ta", 0.632, 0.0953, 0.5211], ["O", 0.798, 0.7106, 0.4006], ["O", 0.1304, 0.5143, 0.3163], ["Ba", 0.1205, 0.0032, 0.8631], ["O", 0.9937, 0.4, 0.1979], ["O", 0.2036, 0.7443, 0.8824], ["O", 0.6989, 0.4733, 0.4646], ["O", 0.8496, 0.8944, 0.2748], ["Ta", 0.0563, 0.3843, 0.3633], ["Ta", 0.6241, 0.4313, 0.5901], ["O", 0.165, 0.5011, 0.0626], ["O", 0.1179, 0.2399, 0.3631], ["O", 0.6607, 0.5895, 0.9135], ["Ta", 0.4767, 0.4369, 0.1824], ["Ta", 0.8214, 0.9901, 0.1247], ["O", 0.9172, 0.1556, 0.7588], ["O", 0.8032, 0.8191, 0.0803], ["Ta", 0.3044, 0.0128, 0.1095], ["Ba", 0.9075, 0.7935, 0.9055], ["Ta", 0.7191, 0.6199, 0.7717], ["O", 0.2909, 0.9402, 0.2927], ["O", 0.3673, 0.999, 0.5328], ["Ta", 0.3296, 0.7706, 0.8094], ["Ba", 0.7396, 0.2883, 0.3525], ["Ta", 0.0545, 0.5574, 0.1436], ["O", 0.2021, 0.8023, 0.4698], ["Ba", 0.3936, 0.1122, 0.7563], ["Ba", 0.5918, 0.6662, 0.3858], ["Ba", 0.2715, 0.3078, 0.0097], ["O", 0.9976, 0.8833, 0.7098], ["O", 0.5556, 0.1635, 0.3877], ["Ba", 0.59, 0.8074, 0.9908], ["O", 0.3541, 0.6693, 0.696], ["Ba", 0.09, 0.5707, 0.8317], ["Ta", 0.1855, 0.3314, 0.662], ["O", 0.6434, 0.274, 0.5808], ["Ta", 0.0972, 0.8363, 0.6069], ["Ba", 0.5433, 0.8469, 0.6484], ["Ba", 0.9057, 0.5453, 0.5465], ["Ba", 0.2945, 0.6809, 0.0962], ["O", 0.2427, 0.4117, 0.7874], ["O", 0.4112, 0.3055, 0.2109], ["O", 0.2185, 0.8859, 0.6964], ["Ba", 0.6914, 0.2021, 0.8203], ["O", 0.4196, 0.6954, 0.9332], ["Ta", 0.3226, 0.8819, 0.4435], ["O", 0.8288, 0.1276, 0.2021], ["O", 0.449, 0.9631, 0.1307], ["O", 0.0674, 0.6836, 0.6061], ["O", 0.8672, 0.319, 0.9298], ["Ba", 0.9826, 0.1449, 0.5476], ["O", 0.4385, 0.5525, 0.2778], ["O", 0.779, 0.1061, 0.508], ["O", 0.3054, 0.2873, 0.5954], ["O", 0.4076, 0.4782, 0.0384], ["O", 0.6761, 0.6834, 0.1887], ["O", 0.6386, 0.6302, 0.6236], ["O", 0.6212, 0.3922, 0.175], ["Ta", 0.8091, 0.733, 0.2373], ["O", 0.5124, 0.2465, 0.8986], ["O", 0.1023, 0.7024, 0.1625], ["O", 0.4263, 0.766, 0.4565], ["O", 0.7121, 0.7788, 0.7963], ["O", 0.2005, 0.9111, 0.0725]]}, "run_times": ["r²SCAN and HSE06 on the channel in our DFT code, 2 runs (3 to 12 atoms): 10 to 58 s each on 16 vCPUs (AMD EPYC).", "melt, quench and vibrations of the glass with PET-MAD, 6 runs (91 atoms): 1,327 to 1,896 s each on 4 vCPUs (AMD EPYC).", "r²SCAN relaxation of the glass in our DFT code, 6 runs (91 atoms): 195 to 1,430 s each on 16 vCPUs (AMD EPYC, Intel Xeon).", "levels of the glass in our DFT code, once with HSE06 and twice with dielectric-dependent PBE0, 6 runs (91 atoms): 225 to 419 s each on 16 vCPUs (AMD EPYC).", "melt and quench of the film with PET-MAD, 16 runs (129 atoms): 1,557 to 2,532 s each on 4 vCPUs (AMD EPYC).", "relaxation of the sheet on the film with PET-MAD and D3, 16 runs (165 atoms): 388 to 920 s each on 4 vCPUs (AMD EPYC).", "r²SCAN+rVV10 relaxation of the stack in our DFT code, 16 runs (165 atoms): 110 to 252 s each on 16 vCPUs (AMD EPYC, Intel Xeon)."]}